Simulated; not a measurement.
{"formula": "Sr2HoReO6", "space_group": "Fm-3m", "property": "relaxed structure and formation energy", "method": {"name": "r²SCAN", "program": "our DFT code", "known_error": "On compounds of trivalent lanthanides with 4f in the core in our tests, it missed measured volumes by 1.5% and five formation enthalpies by 0.1 eV per atom on average. Its competing phases and elements may have used any of our builds. Put on one zero, their energies agreed within 0.13 meV per atom in nine of ten, but about one magnetic run in fifty ended in another state."}, "notes": ["A learned potential took the relaxation's first steps, and DFT finished it. No distortion of lower symmetry was looked for, except any that an order of spins or orbitals brings, so the crystal may be unstable against one.", "The values with spin–orbit coupling rest on a further run, with no atom moved and the spins started along c. All the others leave it out. In our tests on six compounds, our DFT code and VASP differed by 0.01 eV per atom on average in the coupling's effect on the formation energy. The coupling's change in the states at the Fermi level is from a coarse mesh of k-points, which in our tests left it up to 0.06 per eV per atom off.", "The hull is built from a list of measured and predicted phases of these elements, in the same method. Most of those were relaxed by a learned potential and then loosely by DFT, which in a few left the potential's cell as it was.", "The states at the Fermi level are averaged over about 0.1 eV.", "Our list of phases has no other structure of this formula, so none was compared.", "Ho is calculated as trivalent, with its 4f electrons held in the core, so their moment and levels are left out. Its PAW file is pslibrary's, regenerated with an added f projector that was set by agreement with VASP.", "Holding 4f in the core leaves false steps in formation energy from one lanthanide to the next. In our tests against measurement, and relative to La₂O₃, the sesquioxides in plain r²SCAN are bound too weakly by 0.4 eV for each Pr, 0.25 for Nd and 0.1 for Sm, and too strongly by up to 0.1 for Tb to Er and 0.2 for Tm. Gd's and Lu's, with 4f in the valence, are 0.15 and 0.2 too weak on that scale. The steps are smaller in alloys. The energy above the hull mostly cancels these steps. A frozen 4f shell overstates the lanthanides' contraction.", "Without a U, r²SCAN can turn an insulating oxide or halide with moments into a metal.", "Its values with spin–orbit coupling are our DFT code's without it, plus the changes that VASP finds in r²SCAN, since our DFT code can't add it with our PAW files that hold 4f electrons in the core.", "The magnetic orders were compared without spin–orbit coupling, which is strong on Re, and can change which is lowest.", "r²SCAN can give a metal moments that are too large, or that the real one lacks, and can choose the wrong order."], "structure": {"cell": {"a": 8.247}, "sites": [["Sr", "8c", 0.25, 0.25, 0.25], ["Ho", "4a", 0, 0, 0], ["Re", "4b", 0.5, 0.5, 0.5], ["O", "24e", 0.2639, 0, 0]], "relaxed_in": "r²SCAN", "before_relaxation": {"source": "a calculated one from the Materials Project", "space_group": "Fm-3m", "cell": {"a": 8.329}, "sites": [["Sr", "8c", 0.25, 0.25, 0.25], ["Ho", "4a", 0, 0, 0], ["Re", "4b", 0.5, 0.5, 0.5], ["O", "24e", 0.2634, 0, 0]]}}, "values": {"formation_energy_eV_per_atom": -2.888, "energy_above_hull_meV_per_atom": 52, "band_gap_eV": 0.0, "states_at_fermi_level_per_eV_per_atom": 0.34, "unenhanced_sommerfeld_coefficient_mJ_per_K2_per_mol_of_atoms": 0.8, "density_g_per_cm3": 7.37, "volume_Å3_per_atom": 14.02, "magnetic_order_without_4f_moments": "ferromagnetic", "kind_of_order_is_decided_in_this_method": true, "net_moment_without_4f_moments_μB_per_formula_unit": 2.0, "formation_energy_with_spin_orbit_eV_per_atom": -2.877, "band_gap_with_spin_orbit_eV": 0.0, "states_at_fermi_level_with_spin_orbit_per_eV_per_atom": 0.26, "dimensions_of_bonding": 3, "is_polar": false, "nearest_neighbours_Å": {"Re–O": 1.95, "Ho–O": 2.18, "Sr–O": 2.92}, "neighbours": {"Sr": "12 O at 2.92 Å [SrO₁₂ cuboctahedron]", "Ho": "6 O at 2.18 Å [HoO₆ octahedron]", "Re": "6 O at 1.95 Å [ReO₆ octahedron]", "O": "1 Re at 1.95 Å, 1 Ho at 2.18 Å and 4 Sr at 2.92 Å"}, "shortest_distances_of_other_pairs_Å": {"Sr–Ho": 3.57, "Sr–Re": 3.57}, "lowest_mixture_of_other_formulas": [{"formula": "Sr11Re4O24", "space_group": "I4_1/a", "share_of_atoms": 0.65, "formation_energy_eV_per_atom": -2.702, "structure_is_from": "the Materials Project"}, {"formula": "Ho2O3", "space_group": "Ia-3", "share_of_atoms": 0.25, "formation_energy_eV_per_atom": -3.946, "structure_is_from": "the Materials Project"}, {"formula": "SrReO3", "space_group": "C2/m", "share_of_atoms": 0.083, "formation_energy_eV_per_atom": -2.375, "structure_is_by_analogy": true}, {"formula": "Re", "share_of_atoms": 0.017}], "energy_above_that_mixture_meV_per_atom": 52}, "notes_on_the_results": {"notes": ["Through its 12 O, Sr shares faces with 6 Sr, 4 Ho and 4 Re, and corners with 12 Sr. Through its 6 O, Ho shares faces with 8 Sr, and corners with 6 Re. Through its 6 O, Re shares faces with 8 Sr, and corners with 6 Ho.", "The formation energy is relative to fcc Sr (ferromagnetic in r²SCAN, unlike the real metal; the moments lower that metal by about 8 meV per Sr atom), hcp Ho (taken without spin, though weak 5d moments would lower that metal by about 20 meV per atom in r²SCAN with 4f frozen), hcp Re and O₂ molecules.", "The relaxed crystal is itself among the listed phases, one from the Materials Project, and the Materials Project or the COD lists a sample in its space group."]}, "run_times": {"relaxation_and_ground_state": ["The learned potential PET-OMat, first guess at the structure, which DFT may not use (10 atoms): 8 s on 4 vCPUs (AMD EPYC).", "Our DFT code, r²SCAN single point, 13 runs: from 6 s (10 atoms, 6×6×6 k-mesh, light settings) to 18 s (20 atoms, 108 k-points, spin-polarised, light settings) on 4 vCPUs (AMD EPYC), summing to 2.3 min.", "Our DFT code, r²SCAN single point, 5 runs (spin-polarised): from 12 s (20 atoms, 108 k-points, light settings) to 19 s (40 atoms, 64 k-points, light settings) on 16 vCPUs (AMD EPYC), summing to 72 s.", "Our DFT code, r²SCAN relaxation, 7 runs (spin-polarised): from 11 s (10 atoms, 7×7×7 k-mesh, 5 steps) to 33 s (20 atoms, 150 k-points, 8 steps) on 16 vCPUs (AMD EPYC), summing to 2.6 min.", "Our DFT code, r²SCAN single point with band energies, 2 runs (10 atoms, 600 k-points, spin-polarised): 10 s (bands at 16 k-points) and 18 s (bands at 145 k-points) on 16 vCPUs (AMD EPYC)."]}}